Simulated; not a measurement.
{"formula": "Bi3NbO7", "space_group": "P-1", "property": "point defect", "of": {"defect": "Bi vacancy", "site": ["Bi", "2i", 0.2657, 0.5389, 0.8719]}, "method": {"name": "r²SCAN supercell at one k-point, searched from several starting structures in PBEsol, corrected for its size, and set against HSE06's band edges", "program": "VASP 6.6.1, with our DFT code for the band edges and the permittivity, and pydefect 0.10.1 for the correction"}, "notes": ["Each charge's spin was chosen at a k-point that splits degenerate levels, and in PBEsol unless another came close there, so a higher one may be the true one. Only the nearest neighbours are listed, so longer bonds may be left out. In such a compound of Bi and Nb, HSE06's gap may be too wide as well as too narrow, and the levels' depths err with it. The edges' error also passes into the formation energies of charged states, and of those with a shallow or localised carrier.", "The remaining notes are on the crystal's structure and ground state.", "With spin–orbit coupling a gap in r²SCAN is usually too narrow, so it needn't be nearer the real one than the gap without."], "caution": "Some of these results are doubtful; see the notes after them.", "structure": {"cell": {"a": 6.657, "b": 6.966, "c": 7.64, "alpha": 73.15, "beta": 88.9, "gamma": 75.6}, "sites": [["Bi", "2i", 0.2599, 0.4884, 0.3805], ["Bi", "2i", 0.2657, 0.5389, 0.8719], ["Bi", "2i", 0.4841, 0.0148, 0.7569], ["Nb", "1a", 0, 0, 0], ["Nb", "1b", 0, 0, 0.5], ["O", "2i", 0.0924, 0.9295, 0.7684], ["O", "2i", 0.1036, 0.6978, 0.1264], ["O", "2i", 0.0972, 0.697, 0.5278], ["O", "2i", 0.2752, 0.0392, 0.4337], ["O", "2i", 0.2753, 0.0501, 0.0331], ["O", "2i", 0.4736, 0.3819, 0.689], ["O", "2i", 0.4725, 0.3343, 0.1292]], "relaxed_in": "r²SCAN", "starting_structure": "a guess, made by putting other elements into another crystal's structure, and relaxing or resizing it with learned potentials"}, "values": {"host_band_gap_eV": 3.51, "stable_charges": null, "transition_levels": [{"charges": "-2/-3", "above_valence_band_eV": null, "below_conduction_band_eV": null}], "formation_energy_with_fermi_level_at_valence_band_top_eV": {"+2": 1.94, "+1": 2.58, "-2": null, "-3": 5.65}, "formation_energy_with_fermi_level_in_mid_gap_eV": 0.38, "growth_for_these_energies": {"favours_the_defect": "most", "chemical_potentials_from_elements_at_0_K_eV": {"Bi": -1.58}, "in_equilibrium_with": ["O₂ gas at 1000 K and 1 bar", "solid Bi₄Nb₂O₁₁ (structure by analogy)"]}, "opposite_growth": {"chemical_potentials_from_elements_at_0_K_eV": {"Bi": 0.0}, "in_equilibrium_with": ["elemental Bi"], "adds_to_formation_energy_eV": 1.58}}, "ground_state": {"method": "r²SCAN", "program": "our DFT code", "energy_above_hull_meV_per_atom": 0, "magnetic_order": "none"}, "notes_on_the_results": {"notes": ["By its imaginary polar vibration the perfect crystal would distort at 0 K, and these numbers are for the undistorted form.", "Charges from +3 to −3 were calculated, in a supercell of 66 atoms whose images lie 10.0 Å apart. There, at one mean-value k-point, away from Γ, VASP relaxed 48 defect structures with PBEsol, and then, with r²SCAN, the best at each charge that the defect held. A relaxation stops, often at its first step in the second functional, once it is predicted to gain under 4 meV more in the first or 8 meV in the second, and that gain is counted. One that runs out of steps may have up to 50 meV left. The size correction (after Kumagai and Oba) uses a static permittivity taken as 67 to over 200 by axis. In our DFT code's perturbation theory with r²SCAN a polar vibration is imaginary, at 79i cm⁻¹, so the crystal has no static permittivity of its own, and that vibration is taken as real and very soft. Of three sites it is on the one that is lowest at a charge of −3, by 0.46 and 0.96 eV in PBEsol. Its other charges were started only there, and on another site its levels may differ.", "Aligned by the mean electrostatic potential, HSE06's valence-band top lies 0.49 eV below r²SCAN's, and its conduction-band bottom 0.31 eV above r²SCAN's, whose gap is 2.71 eV with the supercell's settings. These values leave out spin–orbit coupling, which narrows the ground state's gap by 0.26 eV. Unless it is said below, a deep level stays put while those edges move, so its depth changes by that edge's shift.", "The level (−2/−3) isn't settled: at a charge of −2, the search for a trapped hole found only one that has at most a quarter of its orbital on any one atom, and whose depth this method can't give. Such a carrier can still be a small polaron that one atom shares with its neighbours. By r²SCAN or r²SCAN+rVV10, with the self-interaction taken out, most that we examined had over two thirds of their orbital on seven atoms. Whatever that state's energy, the charges −1 and −3 cross 0.64 eV above the valence-band top and 2.88 eV below the conduction-band bottom. It isn't clear whether one of its orbitals shifts with a band edge from r²SCAN to HSE06, which leaves its level (+3/+2) unsettled.", "At a charge of −3, its 5 nearest O (at first 2.14 to 2.60 Å away) move about 0.25 Å outwards. At a charge of +1, with two unpaired electrons and 93% of the atoms' spin on two O, one O atom nearby moves 1.2 Å towards the site, and then has 1 O at 1.23 Å, while one other O atom moves 1.2 Å towards the site. At a charge of +2, with one unpaired electron and 63% of the atoms' spin on two O, one O atom nearby moves 1.3 Å towards the site, and then has 1 O at 1.23 Å, while one other O atom moves 1.0 Å towards the site. At a charge of +3, one O atom nearby moves 2.1 Å, into the empty site, and then has 2 O at 1.36 to 1.39 Å.", "The following capture's numbers are only for information, and aren't settled, since the energy of one of its two charges isn't. At a charge of +1 the defect can capture an electron from the conduction-band bottom, which frees 2.35 eV. The atoms then move, by 5.3 amu^½ Å in mass-weighted distance, and give 1.35 eV to phonons, so the emission peaks at 1.00 eV. Of that relaxation, 0.32 eV is the correction for the cell's size, mostly for the ions' polarisation beyond it. The motion and its forces are only those within the cell. By the forces that set off that motion, the phonons' mean energy is 87 meV, and so the Huang–Rhys factor is 16. That makes the band 0.81 eV wide at half its height in the cold, and 0.83 eV at 300 K. The two states' parabolas cross 0.18 eV up, which is the classical barrier to capture without light. Any error in HSE06's gap passes into these energies. This capture is at the level (+1/0), 1.17 eV above the valence-band top and 2.35 eV below the conduction-band bottom. That isn't among the levels above, since the state at a charge of 0 misses being stable by 0.40 eV where it comes nearest. In that state, with one unpaired electron and 92% of the atoms' spin on two O, one O atom nearby moves 1.0 Å towards the site, and then has 1 O at 1.36 Å, while one other O atom moves 0.5 Å towards the site.", "At a charge of +1 at least one starting structure didn't settle, or rearranged the whole cell, and is left out. At a charge of −1 or above, the vacancy's holes can bond the anions around it in many ways. So further starting structures brought those anions together, or moved one towards the empty site. The most promising new structures, if any, were also relaxed in r²SCAN, and count where it finds them clearly lower. A still lower one isn't ruled out.", "These further numbers aren't settled. A state at a charge of −2 isn't counted, since a carrier might trap itself more deeply. If it is counted, then by r²SCAN's own states, at +3, +2, +1, 0, −1, −2 and −3, (−2/−3) lies 0.05 eV inside the valence band, and (+1/−3) lies 0.77 eV above the valence-band top. A carrier in a wide orbital is counted from its band edge there, and moves with it from r²SCAN to HSE06. The energy of a hole in a wide orbital depends on the cell. At its one k-point, the perfect crystal's highest filled level lies 0.17 eV below the valence-band top. At a charge of −2 the search for a trapped hole found one that is bound by 0.34 eV, but only 23% of it lies on its leading atom. The distortion that traps the hole costs 0.84 eV, so that its light would peak at 2.34 eV.", "The energy at a charge of +3 turns on whether one of its orbitals shifts with a band edge from r²SCAN to HSE06, so neither that nor its levels are settled. Whether a charge more positive than −2 is stable isn't known, since that turns on an energy that this method can't give.", "These numbers aren't settled, and are only for information. The charges that came out stable are +3, +2, +1 and −3. With the Fermi level at the valence-band top, the formation energy came out at 1.84 eV at a charge of +3, 3.75 eV at 0, 4.37 eV at −1 and 5.64 eV or less at −2. A bound isn't a run's energy, but that of the next charge with a weakly bound carrier added. Counted from the valence-band top, the runs put the level (+3/+2) at 0.10 eV, the level (+2/+1) at 0.64 eV and the level (+1/−3) at 0.77 eV.", "O₂ is taken as no richer than at 1000 K and 1 bar, and all else is at 0 K. With the Fermi level less than 1.63 eV below the conduction-band bottom its energy is below zero, so it would form until it had pushed the Fermi level back.", "The remaining notes are on the crystal's structure and ground state.", "Without spin–orbit coupling, a wide gap in r²SCAN of an oxide of Bi is typically within about 10% of the measured edge of absorption."], "on_the_method": {"known_error": "This sort of defect wasn't checked systematically, but donors' levels deeper than 0.1 eV were 0.4 eV from measured ones on average, and anion vacancies' 0.6 eV; formation energies were 0.5 eV off for Schottky and Frenkel pairs, nearly all in halides, and a like calculation of neutral oxygen vacancies was 0.8 eV off."}}, "run_times": {"this_property": ["Our DFT code, r²SCAN single point (22 atoms, 36 k-points): 15 s on 4 vCPUs (AMD EPYC).", "Our DFT code, HSE06 single point with band energies (22 atoms, 36 k-points, bands at 3 k-points): 4.2 min on 16 vCPUs (AMD EPYC).", "Our DFT code, r²SCAN single point with band energies (22 atoms, 75 k-points, bands at 4 k-points): 12 s on 16 vCPUs (AMD EPYC).", "Our DFT code, r²SCAN DFPT Γ-point phonons, permittivity and Born charges with their ground state (22 atoms, 36 k-points, further k-points of its own for the field's response): 92 s on 16 vCPUs (AMD EPYC).", "pydefect, finite-size charge corrections, 68 runs: 2 to 7 s each on 4 vCPUs, summing to 2.8 min.", "Its runs, timed or not, include those on the perfect crystal, and any on an element, but not those behind its hull of competing phases."]}}